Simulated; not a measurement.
{"formula": "Mn2F7", "space_group": "C2/c", "property": "relaxed structure and formation energy", "method": {"name": "r²SCAN+U+rVV10 (U = 1.7 eV on Mn)", "program": "dft", "known_error": "On oxides and halides with a U in our tests, it missed measured formation enthalpies by 0.03 eV per atom and volumes by 2% on average; but in 131 F-rich crystals, r²SCAN+rVV10, mostly without a U, made every volume smaller than the measured one, by 6% on average. Its competing phases and elements may have used any of our builds. Put on one zero, their energies agreed within 0.13 meV per atom in nine of ten, but about one magnetic run in fifty ended in another state."}, "notes": ["The hull is built from a list of measured and predicted phases of these elements, in the same method. Most of those were relaxed by a learned potential and then loosely by DFT, which in a few left the potential's cell as it was.", "The energies of the metals with a U, and of O₂, F₂ and Cl₂, each have a shift that is fitted to measured formation enthalpies.", "In our tests on fluorides of Cr and Co, the method favoured the metal's higher valence by about 0.2 eV per metal atom, which bears on the energy above the hull.", "A label such as F1 counts that element's sites, in the structure's order.", "The formation energy is relative to Mn's fitted energy and F₂'s fitted energy.", "Its gap is called direct or indirect in the zone of the magnetic cell, which is twice as large as the crystal's primitive cell and folds its bands.", "In our tests on five chlorides and bromides, the gap in r²SCAN with a U was up to 1.5 eV too narrow. We have tested no fluoride, whose gap may be several eV too narrow.", "r²SCAN+U+rVV10 can choose the wrong magnetic order, or give one to a crystal that really has none."], "caution": "Some of these results are doubtful; see the notes after them.", "values": {"formation_energy_eV_per_atom": -2.508, "energy_above_hull_meV_per_atom": 75, "band_gap_eV": 0.26, "gap_is_direct": true, "least_direct_gap_eV": 0.26, "density_g_per_cm3": 3.6, "volume_Å3_per_atom": 12.44, "magnetic_order": "antiferromagnetic", "kind_of_order_is_decided_in_this_method": false, "net_moment_μB_per_formula_unit": 0.0, "dimensions_of_bonding": 2, "is_polar": false, "nearest_neighbours_Å": {"Mn–F": 1.72}, "neighbours": {"Mn": "6 F at 1.72 to 1.99 Å [MnF₆ octahedron, uneven bonds, angles 77 to 96°]", "F1": "2 Mn at 1.90 Å (144° apart)", "F2": "2 Mn at 1.87 and 1.99 Å (103° apart)", "F3": "2 Mn at 1.90 and 1.91 Å (102° apart)", "F4": "1 Mn at 1.72 Å"}, "shortest_distances_of_other_pairs_Å": {"Mn–Mn": 2.97}, "lowest_mixture_of_other_formulas": [{"formula": "MnF4", "space_group": "I4_1/a", "share_of_atoms": 0.556, "formation_energy_eV_per_atom": -2.435, "structure_is_from": "the Materials Project"}, {"formula": "MnF3", "space_group": "C2/c", "share_of_atoms": 0.444, "formation_energy_eV_per_atom": -2.769, "structure_is_from": "the Materials Project"}], "energy_above_that_mixture_meV_per_atom": 75}, "structure": {"cell": {"a": 5.066, "b": 9.353, "c": 9.627, "beta": 100.88}, "sites": [["Mn", "8f", 0.2188, 0.0302, 0.4214], ["F", "4e", 0, 0.9671, 0.25], ["F", "8f", 0.0233, 0.4247, 0.4011], ["F", "8f", 0.0836, 0.1195, 0.0221], ["F", "8f", 0.1891, 0.3201, 0.6613]], "relaxed_in": "r²SCAN+U+rVV10 (U = 1.7 eV on Mn)", "before_relaxation": {"source": "a calculated one from the Materials Project", "space_group": "C2/c", "cell": {"a": 5.225, "b": 9.954, "c": 9.987, "beta": 102.8}, "sites": [["Mn", "8f", 0.2149, 0.0346, 0.4256], ["F", "4e", 0, 0.9816, 0.25], ["F", "8f", 0.011, 0.4353, 0.398], ["F", "8f", 0.0855, 0.1139, 0.0174], ["F", "8f", 0.2007, 0.3146, 0.6454]]}}, "notes_on_the_results": {"notes": ["DFT reaches this structure both by itself and after a learned potential has taken the relaxation's first steps. No distortion of lower symmetry was looked for, except any that an order of spins or orbitals brings, so the crystal may be unstable against one.", "Through its 6 F, Mn shares edges with 2 Mn, and a corner with 1 Mn (Mn–F–Mn 144°).", "The strongest bonds, judged by their lengths, form layers, and the shortest contact between those is F–F at 2.76 Å.", "Another structure of this formula, one from the Materials Project in space group P2_1, lies 50 meV per atom below the crystal. That structure has a formation energy of −2.558 eV per atom and 12.4 Å³ per atom, and is listed with 36 atoms in its primitive cell. On its own mesh of k-points, that structure's gap is 0.7 eV in r²SCAN+U+rVV10 (a full calculation may find another magnetic order, and a gap that differs by about 1 eV).", "The magnetic order is undecided, since the lowest states are too close to rank with confidence.", "The gap depends on the order: in r²SCAN+U+rVV10 and on the same k-points, another state, with a net moment of 7.0 μB per formula unit, has a gap that is 0.06 eV narrower.", "Occupations of the d shells' natural orbitals, out of 1 for each spin, with U = 1.7 eV on Mn: Mn, majority 0.99 × 3, 0.71, 0.40 and minority 0.25, 0.18, 0.12, 0.11, 0.07.", "The electrons with a U may settle in several states, and this is the lowest that a search found in this cell."]}, "run_times": {"relaxation_and_ground_state": ["The learned potential PET-OMat, first guess at the structure, which DFT may not use (18 atoms): 14 s on 4 vCPUs (AMD EPYC).", "r²SCAN+U+rVV10 single point, 25 runs (spin-polarised): from 7 s (18 atoms, 40 k-points) to 61 s (72 atoms, 36 k-points, light settings) on 16 vCPUs (AMD EPYC), summing to 6.5 min.", "r²SCAN+U+rVV10 single point (18 atoms, 90 k-points, light settings): 19 s on 4 vCPUs (AMD EPYC).", "r²SCAN+U+rVV10 search for the lowest filling of the orbitals, 2 runs (18 atoms, 12 k-points, spin-polarised, light settings): 28 s each on 4 vCPUs (AMD EPYC).", "r²SCAN+U+rVV10 search for the lowest filling of the orbitals (36 atoms, 6 k-points, spin-polarised, light settings): 14 s on 16 vCPUs (AMD EPYC).", "r²SCAN+U+rVV10 relaxation, 8 runs (spin-polarised): from 11 s (18 atoms, 40 k-points, 2 steps) to 81 s (36 atoms, 96 k-points, 5 steps) on 16 vCPUs (AMD EPYC), summing to 4.7 min.", "r²SCAN+U+rVV10 single point with band energies, 2 runs (36 atoms, 96 k-points, spin-polarised): 39 s (bands at 25 k-points) and 98 s (bands at 184 k-points) on 16 vCPUs (AMD EPYC).", "Together these used 3.8 vCPU-hours."]}}